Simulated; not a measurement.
{"formula": "Tl2Cd2(SO4)3", "space_group": "P2_13", "property": "the elastic constants, and the bulk, shear and Young's moduli", "method": {"name": "small strains, starting from the crystal as relaxed in r²SCAN+D3", "program": "our DFT code", "run_in": "r²SCAN+D3", "as_run": ["Our DFT code strained the relaxed crystal, in r²SCAN+D3."], "in_general": "The cell is strained slightly along each independent direction, its atoms are relaxed, and the elastic constants are read from the stresses, in the ground state's own method and magnetic order. The moduli are Hill's means for a dense polycrystal at 0 K. They say how a perfect crystal gives at first, and nothing of when it yields or breaks. Our DFT code, VASP or ABINIT gives the forces and stresses, and our own scripts fit the constants to them. Outside our DFT code they also relax the atoms, and they correct VASP's stress for its cutoff."}, "notes": ["Our DFT code strained the relaxed crystal, in r²SCAN+D3."], "caution": "Some of these results are doubtful; see the notes after them.", "values": {"bulk_modulus_in_GPa": 31, "shear_modulus_in_GPa": 23, "Young's_modulus_in_GPa": 55}, "structure": {"cell": {"a": 10.4}, "sites": [["Tl", "4a", 0.0565, 0.0565, 0.0565], ["Tl", "4a", 0.8177, 0.8177, 0.8177], ["Cd", "4a", 0.335, 0.335, 0.335], ["Cd", "4a", 0.5872, 0.5872, 0.5872], ["S", "12b", 0.0154, 0.2242, 0.3773], ["O", "12b", 0.0138, 0.5904, 0.1638], ["O", "12b", 0.0025, 0.056, 0.7549], ["O", "12b", 0.0291, 0.8135, 0.2236], ["O", "12b", 0.0976, 0.8461, 0.738]], "relaxed_in": "r²SCAN+D3", "starting_structure": "a measured one from the Crystallography Open Database"}, "notes_on_the_results": {"notes": ["Elastic constants in GPa (atoms relaxed under strains of about 1%): C₁₁ = 66.2, C₁₂ = 14.0, C₄₄ = 21.1.", "A polycrystal, by Hill's mean: bulk modulus 31.4 GPa, shear modulus 23.0 GPa, Young's modulus 55.4 GPa, Poisson's ratio 0.21."], "on_the_method": {"caveats": ["D3's coefficients change steeply with this crystal's size, which may have given it a false cell, energy, modulus or magnetic order."]}}, "run_times": {"this_calculation": ["Our DFT code, r²SCAN+D3 relaxation in a fixed cell for the elastic constants, 3 runs (76 atoms, 3×3×3 k-mesh): from 53 s (2 steps) to 7.4 min (6 steps) on 16 vCPUs (AMD EPYC), summing to 15 min."]}}